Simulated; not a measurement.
{"formula": "Rb(H2SeO3)(HSeO3)", "space_group": "P2_12_12_1", "property": "relaxed structure and ground state", "method": {"name": "PBE+D3", "program": "dft", "in_general": "The crystal is relaxed with density functional theory in a plane-wave PAW code, using PBE+D3, with spin. That is PBE, a GGA functional, with the D3(BJ) correction for dispersion forces. DFT starts from a learned potential's guess (PET-MAD or PET-OMat) where that lies near the starting structure, and from the starting structure too where the guess goes far. A few collinear magnetic orders are tried wherever a moment survives, and the relaxation keeps the starting symmetry unless such an order lowers it. All this is at 0 K, for perfectly ordered crystals, without zero-point energy, spin–orbit coupling or a Hubbard U."}, "values": {"volume_Å3_per_atom": 13.96, "density_g_per_cm3": 3.39, "formation_energy_eV_per_atom": -1.099, "band_gap_eV": 4.15, "least_direct_gap_eV": 4.21, "magnetic_order": "none"}, "structure": {"cell": {"a": 5.953, "b": 6.3, "c": 17.872}, "sites": [["Rb", "4a", 0.0174, 0.0193, 0.3337], ["H", "4a", 0.0317, 0.255, 0.7168], ["H", "4a", 0.1461, 0.0385, 0.1374], ["H", "4a", 0.2306, 0.7081, 0.5155], ["Se", "4a", 0.0181, 0.9169, 0.9949], ["Se", "4a", 0.0371, 0.4497, 0.8555], ["O", "4a", 0.0313, 0.4429, 0.4113], ["O", "4a", 0.0509, 0.7254, 0.8324], ["O", "4a", 0.1749, 0.3268, 0.7866], ["O", "4a", 0.2106, 0.5668, 0.5439], ["O", "4a", 0.2423, 0.9021, 0.6775], ["O", "4a", 0.2443, 0.0715, 0.9778]], "relaxed_in": "PBE+D3", "starting_structure": "a measured one from the Crystallography Open Database", "before_relaxation": {"space_group": "P2_12_12_1", "cell": {"a": 5.899, "b": 6.243, "c": 17.909}, "sites": [["Rb", "4a", 0.0121, 0.0163, 0.3322], ["H", "4a", 0.0215, 0.252, 0.7205], ["H", "4a", 0.1486, 0.0346, 0.1354], ["H", "4a", 0.232, 0.7093, 0.5114], ["Se", "4a", 0.0191, 0.9187, 0.9914], ["Se", "4a", 0.0337, 0.4536, 0.855], ["O", "4a", 0.027, 0.4393, 0.4147], ["O", "4a", 0.0588, 0.7203, 0.8285], ["O", "4a", 0.1729, 0.3248, 0.7889], ["O", "4a", 0.2067, 0.5674, 0.5417], ["O", "4a", 0.2417, 0.9059, 0.6752], ["O", "4a", 0.2425, 0.0708, 0.9733]]}}, "measured": ["Measured at an unlisted temperature: a = 5.899 Å, b = 6.243 Å and c = 17.909 Å (Kristallografiya 22, 69, 1977; COD 1530500). The relaxed volume is 1.6% larger. In the measured cell, the relaxed fractional coordinates put every atom within 0.10 Å of its measured place."], "notes_on_the_results": {"notes": ["Relaxed Rb(H₂SeO₃)(HSeO₃): space group P2_12_12_1, 48 atoms in the primitive cell, 13.96 Å³ per atom, 3.39 g/cm³", "Neighbours: Rb has 8 O at 2.90 to 3.18 Å [1 more O at 3.75 Å]. H1 and H3 have 1 O at 1.02 to 1.03 Å, and face 1 O at 1.55 to 1.58 Å (O–H···O 172 to 176°). H2 has 1 O at 1.05 Å, and faces 1 O at 1.50 Å (O–H···O 172°). Se1 and Se2 have 3 O at 1.67 to 1.80 Å [SeO₃ trigonal pyramid]. O1 and O6 have 1 H at 1.50 to 1.55 Å on another atom, 1 Se at 1.69 to 1.71 Å and 1 Rb at 3.00 to 3.01 Å. O2 and O4 have 1 H at 1.02 to 1.03 Å, 1 Se at 1.79 to 1.80 Å and 1 Rb at 2.90 to 3.03 Å. O3 has 1 H at 1.58 Å on another atom, 1 Se at 1.67 Å and 2 Rb at 2.97 and 3.12 Å. O5 has 1 H at 1.05 Å, 1 Se at 1.79 Å and 2 Rb at 3.13 and 3.18 Å.", "Formation energy: −1.099 eV per atom, from bcc Rb (space group Im-3m), H₂ molecules, trigonal Se (space group P3_121) and O₂ molecules.", "Magnetism: no moments survive from a start with parallel spins.", "Band gap (PBE+D3): 4.15 eV, indirect, from the zone-boundary point k = (0, 0.5, 0) to Γ. The least direct gap is 4.21 eV, at a point near k = (0, 0.43, 0). Here k is in the reciprocal axes of the conventional cell."]}, "run_times": {"this_calculation": ["The learned potential PET-MAD, first guess at the structure, which DFT may not use (48 atoms): 28 s on 4 vCPUs (AMD EPYC).", "PBE+D3 single point (48 atoms, 18 k-points, spin-polarised): 48 s on 4 vCPUs (AMD EPYC).", "PBE+D3 single point (48 atoms, 72 k-points): 33 s on 16 vCPUs (AMD EPYC).", "PBE+D3 relaxation (48 atoms, 18 k-points, 9 steps): 67 s on 16 vCPUs (AMD EPYC).", "PBE+D3 single point with band energies, 3 runs (48 atoms, 18 k-points): from 19 s (bands at 14 k-points) to 86 s (bands at 49 k-points) on 16 vCPUs, summing to 2.3 min.", "s-dftd3, D3 dispersion energies at several volumes (48 atoms): 1 s on 4 vCPUs (Intel Xeon).", "Together these used 69 vCPU-minutes."]}}